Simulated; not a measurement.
{"formula": "H2O", "space_group": "C222_1", "property": "Bader charges", "method": {"name": "r²SCAN+rVV10, with Bader's analysis of the density", "program": "our DFT code", "known_error": "In our tests on over 100 crystals, our DFT code's and VASP's mean charges of an element differed by 0.01 e in the median, and by about 0.3 e at most, in perchlorates, where our DFT code's match a calculation with all the electrons."}, "notes": ["A Bader charge is not an oxidation state: in a salt it's usually smaller, and in an alloy it also counts how the atoms share the space.", "Our own script averages the atoms' charges, and gives any maximum of the density on a bond between two like atoms of a non-metal or metalloid to those atoms.", "The remaining notes are on the crystal's structure and ground state.", "The gap in r²SCAN+rVV10 is typically 20 to 30% too narrow, by our tests."], "caution": "The crystal's structure or ground state is in some doubt; see the notes after the results.", "structure": {"cell": {"a": 4.397, "b": 7.119, "c": 6.541}, "sites": [["H", "4a", -0.0162, 0, 0], ["H", "4b", 0, 0.1587, 0.25], ["H", "8c", 0.1957, 0.2246, 0.4793], ["O", "8c", -0.0101, 0.1581, 0.0658]], "relaxed_in": "r²SCAN+rVV10", "starting_structure": "a calculated one from the Materials Project"}, "values": {"mean_charges_e": {"H": 0.65, "O": -1.29}, "mean_basin_volumes_Å3": {"H": 1.5, "O": 18.6}}, "ground_state": {"method": "r²SCAN+rVV10", "program": "our DFT code", "energy_above_hull_meV_per_atom": 57, "magnetic_order": "none"}, "notes_on_the_results": {"notes": ["The basins leave out 15% of the cell, where the density is under 0.001 electrons per bohr³.", "The remaining notes are on the crystal's structure and ground state.", "The crystal's relaxation moved far from the starting structure.", "The crystal lies 57 meV per atom above another structure of this formula, one from the Materials Project in space group R-3, made of separate H₂O molecules."]}, "run_times": {"this_property": ["Our DFT code, r²SCAN+rVV10 single point with Bader charges (12 atoms, 360 k-points): 13 s on 4 vCPUs (AMD EPYC)."]}}